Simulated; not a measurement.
{"material": "amorphous Nb₇₈Ge₂₂", "nominal_atomic_percent": {"Ge": 22.0, "Nb": 78.0}, "how_its_cells_were_made": "The learned potential PET-MAD-S 1.6 cooled 6 melts of about 100 atoms (starting temperature 2100 to 2500 K) at 16 to 20 K/ps, with its pressure corrected to DFT's, to 45% of their starting temperature, and then to 300 K in a few ps. VASP, in r²SCAN at one k-point, without spin, then relaxed each glass's atoms and volume at 0 K. So fast a quench leaves more disorder than a real glass has, and the composition may really crystallise or unmix.", "cell": "Number 6 of 6. One cell's values scatter about the glass's.", "atoms_in_the_cell": {"Ge": 22, "Nb": 78}, "structure": {"method": "A learned potential's quench, relaxed in r²SCAN by VASP.", "cubic_cell_side_angstrom": 12.124, "positions_angstrom": {"Ge": [[5.93, 5.87, 6.43], [1.08, 6.98, 6.21], [5.14, 7.65, 0.51], [4.66, 10.38, 5.42], [11.85, 10.97, 11.27], [7.52, 9.76, 12.02], [0.11, 2.83, 7.79], [5.75, 0.45, 10.26], [4.45, 0.17, 1.51], [8.63, 0.3, 2.45], [9.53, 5.76, 7.44], [1.53, 4.57, 2.9], [9.97, 7.66, 0.13], [1.94, 9.41, 2.72], [10.93, 8.95, 3.62], [8.28, 4.36, 2.9], [10.31, 2.31, 11.51], [4.3, 4.05, 1.78], [8.59, 11.83, 9.11], [3.85, 1.31, 8.08], [11.91, 0.06, 6.59], [5.93, 6.05, 9.1]], "Nb": [[0.31, 2.18, 4.0], [9.82, 6.43, 9.93], [9.42, 11.86, 11.88], [12.08, 8.06, 10.54], [2.2, 4.04, 0.1], [5.15, 3.27, 9.54], [10.77, 6.68, 5.32], [0.12, 6.08, 0.83], [4.51, 5.42, 11.3], [7.42, 4.52, 10.79], [6.1, 2.23, 2.86], [10.99, 4.8, 3.43], [9.74, 10.55, 7.2], [9.13, 9.93, 1.94], [3.31, 12.04, 3.86], [2.0, 6.28, 10.43], [0.06, 5.58, 8.23], [2.71, 8.74, 5.08], [9.67, 9.47, 10.2], [4.5, 3.57, 6.78], [4.41, 8.11, 10.0], [3.32, 5.85, 8.08], [5.83, 8.05, 4.81], [10.9, 0.88, 9.28], [2.36, 10.98, 6.73], [6.8, 9.98, 9.42], [6.97, 8.09, 2.41], [6.82, 0.07, 0.54], [0.76, 1.38, 11.58], [3.45, 6.15, 5.28], [8.6, 8.95, 4.87], [5.08, 0.85, 5.66], [9.96, 3.65, 9.12], [7.56, 4.09, 7.88], [2.34, 3.39, 9.11], [10.37, 3.78, 6.03], [3.59, 3.13, 4.3], [2.52, 8.14, 0.46], [7.92, 1.94, 10.27], [2.15, 10.01, 10.57], [6.56, 1.22, 7.82], [10.37, 11.57, 4.37], [1.47, 0.57, 8.89], [8.28, 2.48, 0.99], [4.53, 9.53, 2.39], [2.02, 11.28, 0.92], [2.1, 1.68, 6.09], [11.88, 9.2, 1.18], [8.19, 6.0, 5.01], [1.26, 4.37, 5.75], [2.38, 1.91, 1.93], [9.32, 1.45, 7.01], [4.81, 8.37, 7.3], [6.94, 10.41, 6.64], [6.62, 5.26, 1.15], [10.82, 8.06, 7.8], [11.81, 3.13, 1.43], [6.47, 10.95, 3.48], [9.66, 4.93, 0.25], [4.39, 10.86, 8.66], [5.75, 5.19, 3.77], [9.52, 2.31, 3.88], [0.8, 7.14, 3.45], [7.87, 0.31, 5.15], [7.01, 3.18, 5.36], [1.99, 8.37, 8.22], [0.1, 10.37, 8.64], [5.45, 2.59, 12.12], [7.36, 7.3, 11.17], [7.73, 7.81, 7.67], [0.8, 11.5, 4.03], [3.61, 6.57, 2.53], [12.08, 4.13, 10.67], [4.79, 10.31, 11.71], [11.38, 0.24, 1.75], [12.08, 9.47, 5.9], [3.34, 1.01, 11.01], [9.44, 6.94, 2.56]]}}, "density": {"method": "The volume that VASP's r²SCAN gave after the learned potential's quench.", "known_error": "Against 31 measured amorphous metals it was 3% high on average, and its root-mean-square error in a change was 9%.", "g_per_cm3": 8.24}, "resistivity": {"method": "Calculated by the Kubo–Greenwood formula, in r²SCAN without spin, by our plane-wave PAW DFT code, at 500 eV on a shifted 3×3×3 mesh. The formula's delta function is broadened to a half-width of 0.1 eV at 1/e of its height. The conductivity is averaged over the axes. The structure is VASP's relaxed one, with no thermal motion, so the temperature enters only by the Fermi function. Spin–orbit coupling, localisation beyond the cell, and a real sample's impurities, voids and surfaces are left out.", "known_error": "It narrowly missed our bar on 93 measured amorphous metals with under 40% of Mn, Fe and Co. It was about 10% low on average, and the root-mean-square error of the logarithm was 26% (32% among films), against 53% for one constant. By a split made afterwards, the 71 that are based on transition metals give 21% against 28%, with 83% of clearly different pairs in the right order, where our bar is 85%. All ten that measure over 300 µΩ cm came out at 0.4 to 0.7 of that. Only one of the 93 held nitrogen, and none was a boride or phosphide of an early transition metal.", "cautions": ["Some of these results are doubtful; see the notes after them."], "at_300_k_microohm_cm": 161.0, "at_other_broadenings_microohm_cm": {"0.05 eV": 173.0, "0.2 eV": 148.0, "0.4 eV": 140.0}, "notes_on_the_results": {"cautions": ["In this cell, the program found no broadening at which the conductivity is level at 300 K.", "Among the checked alloys that were calculated at 100 to 200 µΩ cm, one constant did as well as this method (22%), so a small difference from another such alloy may not be real."]}}, "density_of_states": {"method": "Our sums over the same levels, in r²SCAN without spin, by our plane-wave PAW DFT code, each broadened by exp(−x²/s²) with s = 0.15 eV, and counting both spins.", "known_error": "It wasn't checked against measurements. A measured Sommerfeld coefficient is larger than the bare one, by the electrons' coupling to vibrations and spins.", "at_the_fermi_level_per_ev_and_atom": 0.72}, "run_times": ["r²SCAN ground state and Kubo–Greenwood sums in our DFT code (100 atoms): 285 s on 16 vCPUs (AMD EPYC)."]}